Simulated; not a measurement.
{"formula": "SrCo3(PO4)3", "space_group": "Imma", "property": "a calculation that gave no result", "of": {"calculation": "the dielectric response"}, "method": {"name": "the dielectric response, for the crystal as relaxed in r²SCAN+U (U = 2.3 eV on Co)", "program": "dft"}, "notes": ["Perturbation theory here doesn't take r²SCAN+U with spin. So this calculation moves atoms for the vibrations and the Born charges, and takes the electronic permittivity from HSE06, or failing that from PBEsol. It also repeats the whole in PBEsol, for comparison.", "The remaining notes are on the crystal's structure and ground state.", "In our tests on oxides, the gap in r²SCAN with a U missed measured ones by 0.5 eV on average, and was about as often too wide as too narrow.", "r²SCAN+U can choose the wrong magnetic order, or give one to a crystal that really has none."], "structure": {"cell": {"a": 10.361, "b": 13.278, "c": 6.549}, "sites": [["Sr", "4e", 0, 0.25, 0.4054], ["Co", "4a", 0, 0, 0], ["Co", "8g", 0.25, 0.6328, 0.25], ["P", "4e", 0, 0.25, 0.914], ["P", "8g", 0.25, 0.072, 0.25], ["O", "8h", 0, 0.1564, 0.0501], ["O", "8i", 0.1177, 0.25, 0.7676], ["O", "16j", 0.1385, 0.0052, 0.798], ["O", "16j", 0.209, 0.1354, 0.4322]], "relaxed_in": "r²SCAN+U (U = 2.3 eV on Co)", "starting_structure": "a guess, made by putting other elements into another crystal's structure, and relaxing or resizing it with learned potentials"}, "ground_state": {"method": "r²SCAN+U", "program": "dft", "energy_above_hull_meV_per_atom": 0, "magnetic_order": "antiferromagnetic", "kind_of_order_is_decided_in_this_method": false}, "notes_on_the_results": {"notes": ["It was stopped before it finished."]}, "run_times": {"this_calculation": ["r²SCAN+U finite-difference Γ-point phonons with their ground state, unfinished (76 atoms, 54 k-points, spin-polarised): 10 h on 16 vCPUs (Intel Xeon)."]}}